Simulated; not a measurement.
{"formula": "MgAuZn4", "space_group": "F-43m", "property": "relaxed structure and formation energy", "method": {"name": "r²SCAN", "program": "dft", "known_error": "On alloys and other crystals with few anions or none in our tests, it missed measured formation enthalpies by 0.05 eV per atom and volumes by 1.5% on average. Its competing phases and elements may have used any of our builds. Put on one zero, their energies agreed within 0.13 meV per atom in nine of ten, but about one magnetic run in fifty ended in another state."}, "notes": ["A learned potential took the relaxation's first steps, and DFT finished it. No distortion of lower symmetry was looked for, except any that an order of spins or orbitals brings, so the crystal may be unstable against one.", "The values with spin–orbit coupling rest on a further run, with no atom moved. All the others leave it out.", "The hull is built from a list of measured and predicted phases of these elements, in the same method. Most of those were relaxed by a learned potential and then loosely by DFT, which in a few left the potential's cell as it was.", "In our tests the cohesive energies of 22 transition metals missed by 0.4 eV per atom on average, and a compound carries its elements' errors in proportion.", "The states at the Fermi level are averaged over about 0.1 eV.", "The formation energy is relative to hcp Mg, fcc Au and hcp Zn.", "Our list of phases has no other structure of this formula, so none was compared."], "values": {"formation_energy_eV_per_atom": -0.162, "energy_above_hull_meV_per_atom": 49, "cohesive_energy_eV_per_atom": 2.0, "band_gap_eV": 0.0, "states_at_fermi_level_per_eV_per_atom": 0.37, "unenhanced_sommerfeld_coefficient_mJ_per_K2_per_mol_of_atoms": 0.87, "density_g_per_cm3": 8.79, "volume_Å3_per_atom": 15.2, "magnetic_order": "none", "formation_energy_with_spin_orbit_eV_per_atom": -0.165, "band_gap_with_spin_orbit_eV": 0.0, "states_at_fermi_level_with_spin_orbit_per_eV_per_atom": 0.36, "dimensions_of_bonding": 3, "is_polar": false, "nearest_neighbours_Å": {"Zn–Zn": 2.52, "Au–Zn": 2.96, "Mg–Zn": 2.96}, "neighbours": {"Mg": "12 Zn at 2.96 Å and 4 Au at 3.09 Å", "Au": "12 Zn at 2.96 Å and 4 Mg at 3.09 Å", "Zn": "6 Zn (3 at 2.52 and 3 at 2.53 Å), 3 Au at 2.96 Å and 3 Mg at 2.96 Å [icosahedron]"}, "lowest_mixture_of_other_formulas": [{"formula": "MgAuZn", "space_group": "Cmcm", "share_of_atoms": 0.5, "formation_energy_eV_per_atom": -0.421, "structure_is_from": "Alexandria"}, {"formula": "Zn", "share_of_atoms": 0.5}], "energy_above_that_mixture_meV_per_atom": 49}, "structure": {"cell": {"a": 7.145}, "sites": [["Mg", "4a", 0, 0, 0], ["Au", "4c", 0.25, 0.25, 0.25], ["Zn", "16e", 0.6249, 0.6249, 0.6249]], "relaxed_in": "r²SCAN", "before_relaxation": {"source": "a calculated one from the Alexandria database", "space_group": "F-43m", "cell": {"a": 7.242}, "sites": [["Mg", "4a", 0, 0, 0], ["Au", "4c", 0.25, 0.25, 0.25], ["Zn", "16e", 0.6247, 0.6247, 0.6247]]}}, "notes_on_the_results": {"notes": ["No lower state came from starting with parallel spins. The first, coarse run had moments, which died in the relaxation."]}, "run_times": {"relaxation_and_ground_state": ["The learned potential PET-MAD, first guess at the structure, which DFT may not use (6 atoms): 13 s on 4 vCPUs (AMD EPYC).", "r²SCAN single point, 5 runs (6 atoms): from 4 s (7×7×7 k-mesh, light settings) to 8 s (1,024 k-points) on 4 vCPUs (AMD EPYC), summing to 31 s.", "r²SCAN relaxation, 2 runs (6 atoms, 432 k-points, spin-polarised, 4 steps): 12 to 14 s each on 4 vCPUs (AMD EPYC).", "r²SCAN single point with band energies (6 atoms, 8×8×8 k-mesh, bands at 96 k-points): 28 s on 4 vCPUs (Intel Xeon).", "r²SCAN single point with density of states (6 atoms, 6×6×6 k-mesh, 12×12×12 k-mesh for the density of states): 8 s on 4 vCPUs (AMD EPYC).", "r²SCAN+SOC single point with density of states (6 atoms, 6×6×6 k-mesh, 12×12×12 k-mesh for the density of states): 12 s on 16 vCPUs (AMD EPYC).", "Together these used 10 vCPU-minutes."]}}